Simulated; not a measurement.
{"formula": "Ta5Mo4Mn", "space_group": "P4/mmm", "property": "plasma frequency and Fermi velocity", "method": {"name": "r²SCAN", "program": "The DFT code and BoltzTraP2 26.3.1", "known_error": "In our tests on 28 metals, its plasma frequencies missed the measured ones by 13% in the median and were mostly too high, most of all in the magnets Fe and FeSn, at 1.7 and 2.6 times the measured."}, "notes": ["BoltzTraP2 interpolated the bands from 1995 irreducible k-points. The sums over the Fermi surface are at 300 K, without spin–orbit coupling. The plasma frequency is Drude's, unscreened. All electrons are taken to have one mean free path λ, which isn't calculated. Correlations that make electrons heavier are left out."], "structure": {"cell": {"a": 3.184, "c": 15.96}, "sites": [["Ta", "1a", 0, 0, 0], ["Ta", "2g", 0, 0, 0.2037], ["Ta", "2g", 0, 0, 0.4061], ["Mo", "2h", 0.5, 0.5, 0.1016], ["Mo", "2h", 0.5, 0.5, 0.3047], ["Mn", "1d", 0.5, 0.5, 0.5]], "relaxed_in": "r²SCAN", "starting_structure": "a calculated one from the Alexandria database"}, "values": {"plasma_frequency_eV": 6.59, "rms_fermi_velocity_1e5_m_per_s": 7.44, "resistivity_times_mean_free_path_1e-16_ohm_m2": 8.81, "lowest_plasma_frequency_eV": 5.62, "highest_plasma_frequency_eV": 7.03, "resistivity_times_mean_free_path_along_best_axis_1e-16_ohm_m2": 7.79, "resistivity_times_mean_free_path_along_worst_axis_1e-16_ohm_m2": 11.9}, "ground_state": {"method": "r²SCAN", "program": "dft", "energy_above_hull_meV_per_atom": 27, "magnetic_order": "none"}, "notes_on_the_results": {"notes": ["The plasma frequency is 7.03 eV in the ab plane and 5.62 along c, with a root mean square of 6.59. On their own k-mesh, these sums have 0.49 states per eV and atom at the Fermi level.", "The resistivity times λ is 7.79 × 10⁻¹⁶ Ω m² in the ab plane and 11.9 along c, with a harmonic mean of 8.81."]}, "run_times": {"this_property": ["r²SCAN single point with band energies (10 atoms, 288 k-points, bands at 57 k-points): 16 s on 4 vCPUs (AMD EPYC).", "r²SCAN single point with band energies, 9 runs (10 atoms, 288 k-points): from 8 s (bands at 144 k-points) to 23 s (bands at 320 k-points) on 16 vCPUs, summing to 2.6 min.", "BoltzTraP2, band interpolation and Boltzmann transport, 5 runs (10 atoms, 12 bands): from 6 s (57 irreducible k-points) to 33 s (1,995 irreducible k-points) on 4 vCPUs (AMD EPYC), summing to 72 s.", "Together these used 48 vCPU-minutes."]}}